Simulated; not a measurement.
{"property": "hyperfine couplings of a paramagnetic defect, as ESR and ENDOR would see them", "host": "4H-SiC", "formula": "SiC", "defect": "Fe on a site of Si", "symbol": "Fe_Si", "charge": -1, "spin_S": "5/2", "lies_on": "the hexagonal site of Si", "method": "Every coupling is calculated by DFT, and not measured, in the plane-wave PAW program VASP 6.6.1 (a patched build), with the tensors as in Szász, Hornos, Marsman and Gali (Phys. Rev. B 88, 075202). Each is under its method's name: the screened hybrid HSE06; DD-PBE0, an unscreened hybrid with a share of 1/ε∞ = 0.151 of exact exchange (with ε∞ from r²SCAN in our DFT code); the meta-GGA r²SCAN; or the GGA PBEsol. With less exact exchange a trapped carrier tends to spread further. The cell has 160 sites, on r²SCAN's lattice from our DFT code, with the Γ point alone, a cutoff of 400 eV and the PAW files C, Fe_pv and Si_GW. The starting structure and the spin came from an earlier search over sites, shapes and spins, in r²SCAN and HSE06 in our DFT code. HSE06 relaxed it at that spin, aiming at forces under 0.05 eV/Å. Each method was then made self-consistent at that one structure and spin, from HSE06's orbitals. To show the one k-point's error, which is probably smaller in the hybrids, PBEsol was also run on a 2×2×2 Monkhorst–Pack mesh. The contact term includes VASP's perturbative term for the core's polarisation at C and Fe, which VASP finds with a GGA's potential in every method. It leaves out the frozen core's polarisation at Si. No zero-field splitting is given, since this method can't give one for spins on heavier atoms or on separate anions. The calculation is scalar-relativistic, with no spin–orbit coupling, and so has no g shift and no orbital term. It has no vibrations either. Nuclear spins, moments and abundances are from EasySpin's table, after Stone (IAEA INDC(NDS)-0658 and 0650).", "lab_check": "For transition-metal guests' own nuclei, the method missed its check against 28 measured couplings: HSE06's median error in a coupling's size was 39%, with 8 within 30%. DD-PBE0's was 39%, r²SCAN's 51% and PBEsol's 48%. Even the 16 d³ and d⁵ ions of V to Fe, which have little orbital moment, were all too small in size in HSE06, by 30 to 57%. The 5 d⁷ and d⁸ ions of Co, Ni and Cu, whose orbital term is left out, were all too large, by 15 to 216%. For nuclei other than transition-metal guests' own, the method passed its check against 73 measured couplings of 45 centres: HSE06's median error in a coupling's size was 7%, with 65 within 30%. DD-PBE0's was 7%, r²SCAN's 10% and PBEsol's 19%. HSE06's median error in 16 measured quadrupole couplings' sizes was 8%, and 58 of 71 centres had the point group of their source's model. Signs weren't checked, and many of the measured values were read from abstracts or from others' tables. Another 8 measured centres have no finished calculation.", "known_error": "In tests in HSE06 on a few centres, the largest coupling of the atom with the most spin changed by up to 7% in a cell twice as large (5 centres, in SiC, AlN, Si₃N₄ and HfO₂), by up to 3% with a higher cutoff and finer grids (9 centres), and by under 1% when relaxed further (10). In the first two of those tests, weaker couplings changed by up to 11% and 6%. All of those were at the Γ point. For five more centres in smaller cells of InGaZnO₄, In₂O₃ and ZnO, three of them at a mean-value point, the higher cutoff and finer grids changed none by over 4%. In narrower gaps the spin reaches further, and the errors are larger: for Se⁺ in Si, in PBEsol, 512 sites on a mesh changed the nearest Si's coupling by about 20%, and a weaker one by over a factor of two. Each PAW file was tested on a few small radicals or free ions, against all-electron X2C in PySCF in the same functional, with the coupling's operator by our own code. Each isotope below has VASP's error in a for the worst test with s-like spin, and for the worst with pure p or d spin, whose a comes from polarisation alone, where there was such a test. Those errors are percentages of the all-electron HSE06 value, and a positive one lies on the side away from zero. With p or d spin, much of r²SCAN's and PBEsol's difference from HSE06 in a is this error in the core's treatment, so b and the atoms' spins compare the functionals more fairly. The field gradients weren't tested in that way. Quadrupole couplings of B, Zn, Ga, Ge and In may be somewhat off. Searching 47 defects again, with three times the random moves, found a state that was over 0.1 eV lower at 5 of their 154 stable charges (3%), all in oxides.", "definitions": "Couplings are for H = S·A·I, with the state's whole spin S, and include the sign of the isotope's magnetic moment. The isotropic part a is the contact term. The axial part b is half of the dipolar principal value of largest size, so an axial tensor has a + 2b along its axis and a − b across it. At g = 2, 28.0 MHz splits a line by 1 mT. Vzz is the electric field gradient's principal value of largest size, and η is |Vxx − Vyy|/|Vzz|. In the methods other than HSE06, b and Vzz are from the principal values whose axes lie nearest to HSE06's. An atom's spin is the net spin, in electrons, of all the space that is nearer to it than to any other atom, so a vacancy's is shared among its neighbours. The parts by angular momentum are those within its PAW sphere, which misses much of a diffuse orbital and can take in some of a neighbour's. Places are in Å from the defect's middle. They and the axes are in the Cartesian frame of the primitive cell below. A small v is a vacancy.", "notes": ["Spin lies in the d shell of Fe. Except in high-spin d⁵ and octahedral d³, the missing orbital term can change its couplings by up to a factor of three, or even their sign."], "structure_in_HSE06": {"in_words": "One Fe lies on a 4-fold site of Si, with 4 C at 2.00 to 2.01 Å.", "atoms_as_element_x_y_z_spin": ["Fe 0.00 0.00 0.00 3.96", "C 0.00 1.89 -0.67 0.14", "C 1.64 -0.94 -0.67 0.14", "C -1.64 -0.95 -0.67 0.14", "C 0.00 0.00 2.01 0.13"]}, "spin_on_all_atoms_by_element": {"HSE06": {"C": 0.77, "Fe": 3.96, "Si": 0.27}, "DD-PBE0": {"C": 0.86, "Fe": 3.83, "Si": 0.31}, "r²SCAN": {"C": 0.91, "Fe": 3.77, "Si": 0.31}, "PBEsol": {"C": 1.04, "Fe": 3.54, "Si": 0.42}, "PBEsol on the mesh": {"C": 1.02, "Fe": 3.55, "Si": 0.42}}, "isotopes": {"⁵⁷Fe": {"I": "1/2", "γ/2π_MHz/T": 1.379, "natural_abundance_percent": 2.119, "tests_on_radicals": {"with pure d spin": {"all_electron_a_in_HSE06_MHz": -40.0, "VASP's_error_percent": {"HSE06": -3, "r²SCAN": 23, "PBEsol": 2}}}}, "¹³C": {"I": "1/2", "γ/2π_MHz/T": 10.708, "natural_abundance_percent": 1.07, "tests_on_radicals": {"with s-like spin": {"all_electron_a_in_HSE06_MHz": 288, "VASP's_error_percent": {"HSE06": 1, "r²SCAN": 9, "PBEsol": 5}}, "with pure p spin": {"all_electron_a_in_HSE06_MHz": 83.2, "VASP's_error_percent": {"HSE06": 5, "r²SCAN": 40, "PBEsol": 19}}, "VASP's_error_in_b_in_HSE06_percent": 3}}, "²⁹Si": {"I": "1/2", "γ/2π_MHz/T": -8.465, "natural_abundance_percent": 4.6832, "tests_on_radicals": {"with s-like spin": {"all_electron_a_in_HSE06_MHz": -416, "VASP's_error_percent": {"HSE06": 1, "r²SCAN": -5, "PBEsol": 2}}, "with pure p spin": {"all_electron_a_in_HSE06_MHz": -145, "VASP's_error_percent": {"HSE06": 3, "r²SCAN": -15, "PBEsol": 8}}, "VASP's_error_in_b_in_HSE06_percent": -1}}}, "about_the_shells": "No symmetry was imposed on the runs. The approximate point group has those of the crystal's operations that keep the nearby atoms within 0.07 Å (0.2 Å in a flexible network, if its bonds match), and the main spins and their couplings within 15%, in HSE06 or on a mesh if one was run. Spins and tensors are averaged over it, since the supercell and its k-point often have less symmetry than the defect. Where they split like nuclei by more than that, the group found is too low. A shell is the nuclei of one element that lie about as far from the defect's middle and whose principal values match within about 5% of the largest, by symmetry or by chance. Its values are their mean, and its place, neighbours and axis are those of one of them. Only the defect's own atoms, those with the most spin and the most strongly coupled are given, and none that lies nearly as close to the defect's image in the next cell. The values are for one frozen structure, whose spin can be gathered on fewer atoms than ESR finds. A real centre that hops or tunnels between like distortions shows their average, and one on another of the host's sites may differ.", "approximate_point_group": "C3v", "shells": [{"nucleus": "⁵⁷Fe", "count": 1, "role": "the defect's own and the one with the most spin in HSE06", "place_Å": "0.00 0.00 0.00", "neighbours": "4 C at 2.00 to 2.01 Å", "spin_on_each_atom": {"HSE06": 3.961, "DD-PBE0": 3.825, "r²SCAN": 3.774, "PBEsol": 3.542, "PBEsol on the mesh": 3.554}, "spin_in_its_sphere_in_HSE06": {"s": 0.023, "p": 0.137, "d": 3.657}, "isotropic_a_MHz": {"HSE06": -10.6, "DD-PBE0": -9.54, "r²SCAN": -6.12, "PBEsol": -7.34, "PBEsol on the mesh": -7.33}, "core's_part_of_a_in_HSE06_MHz": -25.1, "axial_b_MHz": {"HSE06": 0.01, "DD-PBE0": 0.01, "r²SCAN": 0.0, "PBEsol": 0.01, "PBEsol on the mesh": -0.04}, "principal_values_in_HSE06_MHz": [-10.6, -10.6, -10.6]}, {"nucleus": "¹³C", "count": 1, "place_Å": "0.00 0.00 2.01", "from_the_nearest_atom_with_the_most_spin_Å": 2.01, "neighbours": "3 Si at 1.84 to 1.85 Å and 1 Fe at 2.01 Å", "spin_on_each_atom": {"HSE06": 0.131, "DD-PBE0": 0.146, "r²SCAN": 0.154, "PBEsol": 0.17, "PBEsol on the mesh": 0.174}, "spin_in_its_sphere_in_HSE06": {"s": 0.004, "p": 0.052}, "isotropic_a_MHz": {"HSE06": 4.26, "DD-PBE0": 3.94, "r²SCAN": 6.34, "PBEsol": 3.06, "PBEsol on the mesh": 3.08}, "core's_part_of_a_in_HSE06_MHz": -2.24, "axial_b_MHz": {"HSE06": 2.47, "DD-PBE0": 2.54, "r²SCAN": 2.67, "PBEsol": 2.42, "PBEsol on the mesh": 2.49}, "principal_values_in_HSE06_MHz": [9.2, 1.79, 1.79], "axis_of_b_in_HSE06": "0.00 0.00 1.00"}, {"nucleus": "¹³C", "count": 3, "place_Å": "-1.64 -0.95 -0.67", "from_the_nearest_atom_with_the_most_spin_Å": 2.01, "neighbours": "3 Si at 1.84 to 1.85 Å and 1 Fe at 2.01 Å", "spin_on_each_atom": {"HSE06": 0.143, "DD-PBE0": 0.159, "r²SCAN": 0.166, "PBEsol": 0.182, "PBEsol on the mesh": 0.177}, "spin_in_its_sphere_in_HSE06": {"s": 0.004, "p": 0.062}, "isotropic_a_MHz": {"HSE06": 3.38, "DD-PBE0": 2.8, "r²SCAN": 5.2, "PBEsol": 1.44, "PBEsol on the mesh": 1.92}, "core's_part_of_a_in_HSE06_MHz": -2.69, "axial_b_MHz": {"HSE06": 2.81, "DD-PBE0": 2.9, "r²SCAN": 3.03, "PBEsol": 2.84, "PBEsol on the mesh": 2.75}, "principal_values_in_HSE06_MHz": [8.99, 0.59, 0.55], "axis_of_b_in_HSE06": "0.82 0.47 0.32"}, {"nucleus": "²⁹Si", "count": 3, "place_Å": "-1.55 -0.89 -2.52", "from_the_nearest_atom_with_the_most_spin_Å": 3.09, "neighbours": "4 C at 1.85 to 1.89 Å", "spin_on_each_atom": {"HSE06": 0.021, "DD-PBE0": 0.023, "r²SCAN": 0.023, "PBEsol": 0.03, "PBEsol on the mesh": 0.029}, "spin_in_its_sphere_in_HSE06": {"s": 0.002, "p": 0.004, "d": 0.006}, "isotropic_a_MHz": {"HSE06": -4.16, "DD-PBE0": -4.67, "r²SCAN": -4.84, "PBEsol": -5.85, "PBEsol on the mesh": -5.76}, "axial_b_MHz": {"HSE06": -0.59, "DD-PBE0": -0.61, "r²SCAN": -0.6, "PBEsol": -0.65, "PBEsol on the mesh": -0.65}, "principal_values_in_HSE06_MHz": [-5.35, -3.7, -3.42], "axis_of_b_in_HSE06": "0.23 0.13 0.97"}, {"nucleus": "²⁹Si", "count": 6, "place_Å": "-3.08 -0.01 -0.01", "from_the_nearest_atom_with_the_most_spin_Å": 3.08, "neighbours": "4 C at 1.84 to 1.90 Å", "spin_on_each_atom": {"HSE06": 0.021, "DD-PBE0": 0.024, "r²SCAN": 0.023, "PBEsol": 0.03, "PBEsol on the mesh": 0.031}, "spin_in_its_sphere_in_HSE06": {"s": 0.002, "p": 0.004, "d": 0.006}, "isotropic_a_MHz": {"HSE06": -3.78, "DD-PBE0": -4.24, "r²SCAN": -4.37, "PBEsol": -5.35, "PBEsol on the mesh": -5.77}, "axial_b_MHz": {"HSE06": -0.6, "DD-PBE0": -0.61, "r²SCAN": -0.6, "PBEsol": -0.66, "PBEsol on the mesh": -0.66}, "principal_values_in_HSE06_MHz": [-4.97, -3.34, -3.02], "axis_of_b_in_HSE06": "0.92 -0.31 -0.23"}, {"nucleus": "²⁹Si", "count": 3, "place_Å": "-1.53 -0.89 2.52", "from_the_nearest_atom_with_the_most_spin_Å": 3.08, "neighbours": "4 C at 1.85 to 1.90 Å", "spin_on_each_atom": {"HSE06": 0.02, "DD-PBE0": 0.022, "r²SCAN": 0.022, "PBEsol": 0.027, "PBEsol on the mesh": 0.027}, "spin_in_its_sphere_in_HSE06": {"s": 0.002, "p": 0.006, "d": 0.004}, "isotropic_a_MHz": {"HSE06": -2.89, "DD-PBE0": -3.21, "r²SCAN": -3.36, "PBEsol": -3.87, "PBEsol on the mesh": -3.99}, "axial_b_MHz": {"HSE06": -0.63, "DD-PBE0": -0.65, "r²SCAN": -0.64, "PBEsol": -0.71, "PBEsol on the mesh": -0.72}, "principal_values_in_HSE06_MHz": [-4.14, -2.51, -2.02], "axis_of_b_in_HSE06": "0.76 0.44 -0.49"}, {"nucleus": "¹³C", "count": 3, "place_Å": "3.09 -1.78 -3.16", "from_the_nearest_atom_with_the_most_spin_Å": 4.76, "neighbours": "4 Si at 1.88 to 1.89 Å", "spin_on_each_atom": {"HSE06": 0.013, "DD-PBE0": 0.015, "r²SCAN": 0.017, "PBEsol": 0.019, "PBEsol on the mesh": 0.019}, "spin_in_its_sphere_in_HSE06": {"s": 0.002, "p": 0.007}, "isotropic_a_MHz": {"HSE06": 1.95, "DD-PBE0": 2.12, "r²SCAN": 2.46, "PBEsol": 2.46, "PBEsol on the mesh": 2.39}, "core's_part_of_a_in_HSE06_MHz": -0.25, "axial_b_MHz": {"HSE06": 0.42, "DD-PBE0": 0.45, "r²SCAN": 0.48, "PBEsol": 0.51, "PBEsol on the mesh": 0.5}, "principal_values_in_HSE06_MHz": [2.79, 1.54, 1.51], "axis_of_b_in_HSE06": "0.66 -0.38 -0.64"}, {"nucleus": "¹³C", "count": 6, "place_Å": "-4.64 -0.89 -0.63", "from_the_nearest_atom_with_the_most_spin_Å": 4.77, "neighbours": "4 Si at 1.87 to 1.89 Å", "spin_on_each_atom": {"HSE06": 0.014, "DD-PBE0": 0.016, "r²SCAN": 0.018, "PBEsol": 0.02, "PBEsol on the mesh": 0.019}, "spin_in_its_sphere_in_HSE06": {"s": 0.002, "p": 0.008}, "isotropic_a_MHz": {"HSE06": 1.73, "DD-PBE0": 1.89, "r²SCAN": 2.3, "PBEsol": 2.29, "PBEsol on the mesh": 2.85}, "core's_part_of_a_in_HSE06_MHz": -0.31, "axial_b_MHz": {"HSE06": 0.47, "DD-PBE0": 0.5, "r²SCAN": 0.53, "PBEsol": 0.56, "PBEsol on the mesh": 0.5}, "principal_values_in_HSE06_MHz": [2.66, 1.27, 1.25], "axis_of_b_in_HSE06": "0.97 0.20 0.15"}], "agreement_between_methods": {"about": "Each is against HSE06. The overlap is 1 − Σ|s − s′|/Σ(|s| + |s′|) over all atoms, and is 1 where their spins are the same. The counts and the mean are over the shells above that have a principal value of 5 MHz or more in HSE06, and the mean is of the changes' sizes, in the principal value whose axis lies nearest to that of HSE06's largest.", "DD-PBE0": {"overlap_of_the_atoms'_spins": 0.97, "shells_with_the_same_sign_of_a": "4 of 4", "same_strongest_shell": true, "mean_change_in_the_largest_principal_value_percent": 7}, "r²SCAN": {"overlap_of_the_atoms'_spins": 0.96, "shells_with_the_same_sign_of_a": "4 of 4", "same_strongest_shell": false, "mean_change_in_the_largest_principal_value_percent": 27}, "PBEsol": {"overlap_of_the_atoms'_spins": 0.92, "shells_with_the_same_sign_of_a": "4 of 4", "same_strongest_shell": false, "mean_change_in_the_largest_principal_value_percent": 25}}, "host_crystal": {"space_group": "P6_3mc", "primitive_cell_Å": ["3.0779 0.0000 0.0000", "-1.5390 2.6655 0.0000", "0.0000 0.0000 10.0772"], "supercell_matrix": [[0, 4, 0], [2, -1, -1], [-5, -2, 0]], "nearest_image_Å": 12.3}, "run_times": ["a rough start in PBEsol or PBEsol+U, an HSE06 relaxation, and the couplings in HSE06 and then in the three other methods, and in PBEsol on a mesh, in VASP (160 atoms): 3,764 s on 16 vCPUs (AMD EPYC)."]}